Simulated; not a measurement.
{"material": "amorphous MgSiO₃ on monolayer MoS₂", "family": "amorphous insulators on monolayer channels", "design": {"channel": "MoS2", "host": "Si", "guest": "Mg", "share": 0.5, "nitrogen": 0}, "what": "one periodic stack of amorphous MgSiO₃ and monolayer MoS₂, with two interfaces", "formula": "Mg27Mo12H8O85S24Si27", "method": "A stack is periodic, with one perfect trigonal prismatic sheet of 12 formula units between the two faces of a film of the insulator. The film was melted and quenched alone by the learned potential PET-MAD, with every mass set to 25 u, and four hydrogens on each face, which extra anions balance (two H₂O in an oxide). Restraints kept it within 21 Å, the anions apart, and each hydrogen on an anion near its face. That potential, with D3's dispersion, laid the sheet on the film and set the stack's height. Then r²SCAN+rVV10 relaxed its atoms for up to about eight steps at Γ, and r²SCAN at one other k-point lined up the sheet and the film's middle by the potentials at their atoms. The insulator's edges are medians over 6 cells of the glass alone, which PET-MAD quenched and r²SCAN relaxed. They are from PBE0 with 1/ε∞ of exact exchange, in one snapshot of PET-MAD's zero-point and 300 K vibrations. The sheet is cut from the 2H crystal, as r²SCAN+rVV10 relaxes that. Its edges are the free sheet's in HSE06, each moved as spin–orbit coupling moves r²SCAN's. The code is our DFT code, but for the crystal, the spin–orbit shifts and the glass's ε∞, which are VASP's.", "check_against_measurements": {"summary": "This method failed its check, against 20 barriers for holes by photoemission on MoS₂ and WS₂ of one or more layers. A change of insulator was 1.31 eV off (root mean square), where 0.5 was allowed and predicting no change gives 1.28. The values were 1.0 eV off, and the worst, one each of TiO₂ and ZnO, 2.5 eV. Three changes of channel on silica were 0.95 eV off, against 0.57. Six conduction edges by internal photoemission were from 0.4 eV too low to 1.4 eV too high. These figures are from before hydrogen was tethered to the anions in the melt. The channel's gap, which the barrier for electrons subtracts, is unchecked, as are the density, the permittivity and the bonds.", "properties": {}}, "caveats": ["The barriers rest on the dipoles of the film's faces, which the potential and the assumed amount of hydrogen set, and the standard errors leave that out. The potential feels no long-range field, and nothing keeps a film unpolarised. So a stack's barriers are for the film's middle, between faces whose own can differ by 2 eV. An insulator that is grown on a sheet may meet it quite differently, and its screening of the sheet's gap isn't included.", "A stack has a gap if r²SCAN gives it over 0.3 eV at its one k-point. The others are averaged in, and the mean is unsound if they are the majority.", "By our own rule, a cell is partly crystallised if its cations' strongest Bragg peak is over half a perfect crystal's. Glassy ones have 0.15 to 0.4 of it, and some lie between.", "The hybrid's gaps of these glasses can miss those of real films by about 2 eV either way. Silica's is 9.9 eV against a measured 8.9 (Afanas'ev and Stesmans, 2000).", "The quick quench leaves defects in some films, such as molecules of water, or silicon with under four anions."], "against_photoemission": "This very pair wasn't compared. In the check's SiO₂ on monolayer MoS₂, the insulator's conduction edge over the channel's valence edge is 1.41 eV above one group's measured value. In the check's SiO₂ on multilayer MoS₂, the insulator's conduction edge over the channel's valence edge is 0.97 eV above one group's measured value. This design may miss by another amount.", "this_stack": {"electron_barrier_ev": 2.733, "hole_barrier_ev": 3.039, "r2scan_gap_at_one_k_point_ev": 1.801}, "mean_of_all_stacks": {"electron_barrier_ev": 2.913, "hole_barrier_ev": 2.859, "percent_with_a_gap": 100.0}, "partly_crystallised": false, "strongest_bragg_peak_of_the_cations": 0.169, "closest_pair_across_without_hydrogen": {"atoms": "S–O", "angstrom": 2.95}, "hydrogens_on_no_anion": 0, "oxygens_with_two_or_more_hydrogens": 0, "silicons_with_under_four_anions": 0, "quench_ps": 14.7, "structure_from_learned_potential": {"lattice_angstrom": [[11.0, 0.0, 0.0], [-5.5, 9.526, 0.0], [0.0, 0.0, 26.962]], "sites_fractional": [["Mo", 0.1516, 0.6671, 0.0633], ["S", 0.8183, 0.3339, 0.006], ["S", 0.8195, 0.3362, 0.1214], ["Mo", 0.3173, 0.0005, 0.0642], ["S", 0.985, 0.6677, 0.0055], ["S", 0.9847, 0.6674, 0.1209], ["Mo", 0.1523, 0.1691, 0.0636], ["S", 0.8183, 0.8352, 0.006], ["S", 0.8187, 0.8337, 0.1213], ["Mo", 0.3187, 0.5013, 0.0634], ["S", 0.9849, 0.1681, 0.0062], ["S", 0.9858, 0.1691, 0.1215], ["Mo", 0.4851, 0.8335, 0.0636], ["S", 0.1517, 0.5006, 0.0057], ["S", 0.1522, 0.5018, 0.1212], ["Mo", 0.4851, 0.337, 0.064], ["S", 0.1525, 0.0022, 0.006], ["S", 0.1509, 0.0023, 0.1212], ["Mo", 0.6516, 0.6675, 0.0634], ["S", 0.3189, 0.335, 0.0059], ["S", 0.318, 0.3358, 0.1214], ["Mo", 0.8185, 0.0013, 0.0641], ["S", 0.4854, 0.668, 0.0058], ["S", 0.4854, 0.6673, 0.121], ["Mo", 0.6527, 0.1687, 0.0642], ["S", 0.3193, 0.8352, 0.0061], ["S", 0.3184, 0.8331, 0.121], ["Mo", 0.8181, 0.501, 0.0633], ["S", 0.4841, 0.1685, 0.008], ["S", 0.4851, 0.1702, 0.121], ["Mo", 0.9852, 0.8344, 0.0634], ["S", 0.6515, 0.5011, 0.0059], ["S", 0.6529, 0.5029, 0.1213], ["Mo", 0.9853, 0.3351, 0.0637], ["S", 0.6518, 0.0016, 0.0065], ["S", 0.6502, 0.0006, 0.1217], ["Si", 0.9843, 0.1018, 0.3625], ["Si", 0.2959, 0.005, 0.7763], ["Si", 0.3368, 0.4386, 0.7974], ["O", 0.5783, 0.2657, 0.3114], ["O", 0.4436, 0.7367, 0.2365], ["Si", 0.5462, 0.1819, 0.8433], ["Si", 0.9146, 0.3291, 0.4961], ["O", 0.194, 0.8315, 0.7677], ["O", 0.1727, 0.6823, 0.4796], ["Mg", 0.3975, 0.5133, 0.3955], ["Mg", 0.4993, 0.3899, 0.6925], ["O", 0.8697, 0.7274, 0.6368], ["O", 0.6559, 0.471, 0.4704], ["O", 0.0326, 0.4466, 0.3428], ["Si", 0.0398, 0.4447, 0.661], ["Si", 0.5009, 0.3385, 0.4586], ["O", 0.4458, 0.4031, 0.7622], ["O", 0.6255, 0.6609, 0.5195], ["O", 0.102, 0.4318, 0.2512], ["O", 0.8215, 0.0204, 0.3399], ["O", 0.3384, 0.1469, 0.3431], ["O", 0.9575, 0.2767, 0.6484], ["O", 0.9191, 0.4992, 0.6488], ["O", 0.7572, 0.5262, 0.5785], ["Si", 0.5599, 0.4598, 0.8104], ["Mg", 0.6363, 0.6069, 0.59], ["Si", 0.7106, 0.6428, 0.4739], ["O", 0.4656, 0.4503, 0.6231], ["Si", 0.7972, 0.6253, 0.7515], ["O", 0.88, 0.131, 0.7869], ["Mg", 0.1454, 0.0048, 0.3342], ["O", 0.4437, 0.212, 0.4995], ["O", 0.1778, 0.4749, 0.4261], ["O", 0.8775, 0.7842, 0.7296], ["Mg", 0.0914, 0.4108, 0.7834], ["O", 0.3461, 0.7737, 0.6919], ["Si", 0.4824, 0.2814, 0.3562], ["O", 0.6505, 0.1347, 0.8201], ["Si", 0.324, 0.3088, 0.6112], ["Mg", 0.9814, 0.9528, 0.4643], ["O", 0.0197, 0.9961, 0.3924], ["O", 0.5576, 0.266, 0.6582], ["O", 0.2313, 0.8927, 0.3081], ["Mg", 0.688, 0.2035, 0.427], ["O", 0.6031, 0.9938, 0.6741], ["O", 0.6652, 0.7113, 0.3087], ["O", 0.9062, 0.5734, 0.8729], ["Mg", 0.6821, 0.9259, 0.6241], ["Si", 0.7485, 0.0282, 0.5135], ["O", 0.5739, 0.9902, 0.3072], ["O", 0.1831, 0.3094, 0.8092], ["O", 0.2775, 0.1065, 0.7366], ["O", 0.8834, 0.7354, 0.4801], ["O", 0.693, 0.61, 0.7971], ["Si", 0.7488, 0.352, 0.3228], ["O", 0.3281, 0.5106, 0.3298], ["O", 0.0454, 0.6945, 0.5797], ["O", 0.0895, 0.1592, 0.3159], ["Mg", 0.5727, 0.9376, 0.2356], ["Mg", 0.4428, 0.945, 0.538], ["Mg", 0.217, 0.3314, 0.5002], ["O", 0.9912, 0.8552, 0.2873], ["O", 0.1636, 0.1087, 0.5027], ["O", 0.1246, 0.589, 0.8164], ["Mg", 0.6979, 0.6039, 0.357], ["O", 0.3566, 0.1831, 0.5876], ["O", 0.05, 0.1283, 0.7232], ["Si", 0.1677, 0.1071, 0.6982], ["O", 0.9165, 0.6004, 0.7766], ["O", 0.7779, 0.2411, 0.7309], ["O", 0.0392, 0.6351, 0.2776], ["O", 0.5562, 0.7298, 0.6081], ["O", 0.5807, 0.9079, 0.5087], ["Si", 0.9625, 0.5367, 0.8229], ["O", 0.3798, 0.3792, 0.4528], ["O", 0.7569, 0.1822, 0.4953], ["Mg", 0.2239, 0.8514, 0.6027], ["O", 0.8413, 0.3743, 0.2738], ["O", 0.9512, 0.4617, 0.5294], ["O", 0.7848, 0.4859, 0.3544], ["Si", 0.4477, 0.9434, 0.6931], ["O", 0.2727, 0.2486, 0.6668], ["Mg", 0.8682, 0.1239, 0.704], ["Mg", 0.1617, 0.5909, 0.5563], ["O", 0.0184, 0.2731, 0.5108], ["O", 0.4151, 0.6939, 0.4346], ["Si", 0.9138, 0.8578, 0.6747], ["O", 0.9088, 0.3757, 0.437], ["O", 0.4316, 0.004, 0.7455], ["O", 0.8085, 0.0485, 0.5692], ["O", 0.1326, 0.9948, 0.8106], ["Mg", 0.9859, 0.6469, 0.5047], ["O", 0.3692, 0.9974, 0.6486], ["Si", 0.1006, 0.8023, 0.2713], ["O", 0.3404, 0.7706, 0.5764], ["Mg", 0.0486, 0.1143, 0.7952], ["Si", 0.0115, 0.4783, 0.2823], ["O", 0.171, 0.5255, 0.6238], ["O", 0.0029, 0.2295, 0.3973], ["O", 0.6318, 0.0068, 0.4049], ["O", 0.5355, 0.2541, 0.4129], ["O", 0.6685, 0.6873, 0.4216], ["O", 0.5079, 0.4348, 0.3628], ["O", 0.2056, 0.2996, 0.576], ["O", 0.2708, 0.9565, 0.5384], ["O", 0.385, 0.0808, 0.827], ["O", 0.7575, 0.2256, 0.3557], ["Mg", 0.4226, 0.0442, 0.2972], ["O", 0.453, 0.0235, 0.226], ["Mg", 0.482, 0.7098, 0.5394], ["Mg", 0.2367, 0.6723, 0.7522], ["O", 0.6006, 0.3438, 0.8248], ["O", 0.7042, 0.5033, 0.712], ["Si", 0.2958, 0.109, 0.5272], ["O", 0.8174, 0.9736, 0.4731], ["O", 0.4472, 0.4761, 0.8449], ["O", 0.2905, 0.5469, 0.5139], ["O", 0.7604, 0.9579, 0.2315], ["O", 0.1524, 0.8413, 0.2135], ["Si", 0.7932, 0.2124, 0.7884], ["O", 0.0867, 0.9598, 0.6657], ["Mg", 0.1801, 0.3587, 0.2975], ["Si", 0.2659, 0.615, 0.4623], ["O", 0.564, 0.1806, 0.9025], ["O", 0.836, 0.9454, 0.6657], ["Si", 0.4801, 0.1443, 0.6184], ["Mg", 0.6183, 0.8392, 0.4377], ["Mg", 0.7454, 0.3573, 0.687], ["Si", 0.8961, 0.6057, 0.6097], ["O", 0.5565, 0.1104, 0.5766], ["Si", 0.0284, 0.3873, 0.397], ["Mg", 0.9965, 0.2163, 0.5836], ["O", 0.0812, 0.4833, 0.718], ["Mg", 0.3703, 0.6772, 0.6358], ["Mg", 0.4765, 0.6469, 0.2917], ["O", 0.8972, 0.3655, 0.8153], ["Si", 0.6903, 0.0512, 0.3492], ["O", 0.3194, 0.5559, 0.7707], ["Mg", 0.8214, 0.8701, 0.2813], ["H", 0.254, 0.9018, 0.2116], ["H", 0.3467, 0.6973, 0.2273], ["H", 0.8309, 0.0314, 0.2114], ["H", 0.4721, 0.0933, 0.2011], ["H", 0.1343, 0.9678, 0.8444], ["H", 0.9325, 0.5522, 0.9044], ["H", 0.0986, 0.7939, 0.7792], ["H", 0.5027, 0.1961, 0.9237]]}, "structure_after_r2scan": {"lattice_angstrom": [[11.0, 0.0, 0.0], [-5.5, 9.526, 0.0], [0.0, 0.0, 26.962]], "sites_fractional": [["Mo", 0.1246, 0.6641, 0.0636], ["S", 0.7913, 0.3308, 0.0058], ["S", 0.7915, 0.3314, 0.122], ["Mo", 0.2899, 0.9965, 0.0641], ["S", 0.9577, 0.6639, 0.0057], ["S", 0.9579, 0.6641, 0.1216], ["Mo", 0.1248, 0.1645, 0.0637], ["S", 0.7918, 0.8316, 0.0055], ["S", 0.7913, 0.8302, 0.1214], ["Mo", 0.2909, 0.498, 0.0633], ["S", 0.9579, 0.1645, 0.0059], ["S", 0.9581, 0.1644, 0.1218], ["Mo", 0.4583, 0.8308, 0.0631], ["S", 0.1237, 0.4974, 0.0056], ["S", 0.125, 0.4983, 0.1217], ["Mo", 0.4577, 0.3328, 0.0639], ["S", 0.1246, 0.9977, 0.0057], ["S", 0.1237, 0.9978, 0.1217], ["Mo", 0.6249, 0.6645, 0.0632], ["S", 0.2911, 0.3313, 0.0056], ["S", 0.2907, 0.3321, 0.1217], ["Mo", 0.7914, 0.9974, 0.0638], ["S", 0.458, 0.6642, 0.0051], ["S", 0.4582, 0.664, 0.1209], ["Mo", 0.6252, 0.1647, 0.0639], ["S", 0.291, 0.8311, 0.0055], ["S", 0.2924, 0.8296, 0.121], ["Mo", 0.7911, 0.4974, 0.0637], ["S", 0.4564, 0.1646, 0.0074], ["S", 0.4575, 0.1656, 0.1212], ["Mo", 0.9579, 0.831, 0.0636], ["S", 0.6246, 0.4973, 0.0055], ["S", 0.6251, 0.4989, 0.1217], ["Mo", 0.9578, 0.3313, 0.0639], ["S", 0.6255, 0.9986, 0.0057], ["S", 0.6242, 0.9969, 0.1216], ["Si", 0.9887, 0.1034, 0.3609], ["Si", 0.3048, 0.006, 0.7762], ["Si", 0.3458, 0.4383, 0.7986], ["O", 0.582, 0.2675, 0.3113], ["O", 0.4453, 0.741, 0.2368], ["Si", 0.5529, 0.1797, 0.8449], ["Si", 0.9223, 0.3296, 0.4959], ["O", 0.2029, 0.8329, 0.7663], ["O", 0.1815, 0.6833, 0.4798], ["Mg", 0.3956, 0.5094, 0.3945], ["Mg", 0.5071, 0.3896, 0.6931], ["O", 0.8814, 0.7287, 0.6378], ["O", 0.6623, 0.4718, 0.4701], ["O", 0.0351, 0.4557, 0.3433], ["Si", 0.0487, 0.4455, 0.6611], ["Si", 0.5068, 0.3398, 0.4585], ["O", 0.4547, 0.4019, 0.7636], ["O", 0.6335, 0.6617, 0.5194], ["O", 0.101, 0.4269, 0.2512], ["O", 0.8255, 0.0229, 0.339], ["O", 0.3418, 0.1472, 0.3431], ["O", 0.9652, 0.2773, 0.6486], ["O", 0.9282, 0.5, 0.6493], ["O", 0.7665, 0.5277, 0.5789], ["Si", 0.5684, 0.4589, 0.8119], ["Mg", 0.6435, 0.606, 0.5899], ["Si", 0.7188, 0.6441, 0.4737], ["O", 0.4733, 0.4504, 0.6235], ["Si", 0.8047, 0.6247, 0.7521], ["O", 0.8884, 0.1327, 0.7885], ["Mg", 0.1484, 0.0049, 0.3333], ["O", 0.4508, 0.2137, 0.4996], ["O", 0.1851, 0.4769, 0.4251], ["O", 0.8826, 0.7842, 0.7306], ["Mg", 0.1013, 0.4113, 0.7835], ["O", 0.3581, 0.7754, 0.6922], ["Si", 0.4858, 0.2825, 0.3561], ["O", 0.6597, 0.1357, 0.8218], ["Si", 0.3311, 0.3092, 0.6117], ["Mg", 0.9886, 0.9547, 0.4637], ["O", 0.0239, 0.9984, 0.3914], ["O", 0.5649, 0.266, 0.6583], ["O", 0.2332, 0.8932, 0.3068], ["Mg", 0.6942, 0.2056, 0.4273], ["O", 0.6147, 0.9973, 0.6746], ["O", 0.6655, 0.7139, 0.3088], ["O", 0.9168, 0.5788, 0.8722], ["Mg", 0.6911, 0.9259, 0.6243], ["Si", 0.7565, 0.0291, 0.5131], ["O", 0.5775, 0.9916, 0.3072], ["O", 0.192, 0.3098, 0.8108], ["O", 0.2881, 0.1104, 0.7372], ["O", 0.8912, 0.7362, 0.4801], ["O", 0.7019, 0.6087, 0.7983], ["Si", 0.7525, 0.3545, 0.323], ["O", 0.3281, 0.5066, 0.3284], ["O", 0.0541, 0.6943, 0.5799], ["O", 0.0915, 0.1558, 0.3135], ["Mg", 0.5762, 0.9415, 0.2353], ["Mg", 0.451, 0.9464, 0.5374], ["Mg", 0.2246, 0.3317, 0.5005], ["O", 0.9909, 0.8525, 0.2865], ["O", 0.1707, 0.1096, 0.5031], ["O", 0.1343, 0.5905, 0.8162], ["Mg", 0.7003, 0.6063, 0.3568], ["O", 0.3639, 0.1837, 0.5879], ["O", 0.0589, 0.1319, 0.7247], ["Si", 0.1757, 0.1094, 0.6995], ["O", 0.9265, 0.6015, 0.776], ["O", 0.7861, 0.2431, 0.7323], ["O", 0.0453, 0.6364, 0.2749], ["O", 0.5653, 0.7298, 0.6083], ["O", 0.5889, 0.9088, 0.5085], ["Si", 0.9725, 0.5388, 0.8226], ["O", 0.385, 0.3794, 0.4525], ["O", 0.7643, 0.1829, 0.4951], ["Mg", 0.233, 0.8506, 0.6026], ["O", 0.8442, 0.3769, 0.2738], ["O", 0.9601, 0.4622, 0.5294], ["O", 0.7877, 0.4886, 0.3545], ["Si", 0.4584, 0.9455, 0.6933], ["O", 0.2795, 0.2494, 0.6673], ["Mg", 0.8747, 0.124, 0.7046], ["Mg", 0.1705, 0.5913, 0.5558], ["O", 0.0256, 0.2725, 0.5102], ["O", 0.4225, 0.6941, 0.4335], ["Si", 0.9222, 0.8583, 0.6757], ["O", 0.9158, 0.3764, 0.4369], ["O", 0.4414, 0.0063, 0.7455], ["O", 0.8163, 0.0485, 0.5689], ["O", 0.1407, 0.9939, 0.8103], ["Mg", 0.9947, 0.6484, 0.5045], ["O", 0.3787, 0.9976, 0.6486], ["Si", 0.1021, 0.8028, 0.2701], ["O", 0.3501, 0.7712, 0.576], ["Mg", 0.0562, 0.1146, 0.7967], ["Si", 0.0148, 0.4791, 0.2823], ["O", 0.1793, 0.5268, 0.6236], ["O", 0.0115, 0.2346, 0.3943], ["O", 0.6376, 0.0089, 0.4049], ["O", 0.5398, 0.2551, 0.4124], ["O", 0.6784, 0.6904, 0.4215], ["O", 0.5106, 0.4358, 0.3624], ["O", 0.2134, 0.3008, 0.5763], ["O", 0.279, 0.9577, 0.5386], ["O", 0.3929, 0.0789, 0.8274], ["O", 0.7615, 0.2279, 0.3555], ["Mg", 0.426, 0.0444, 0.2977], ["O", 0.4577, 0.0291, 0.226], ["Mg", 0.4907, 0.711, 0.5395], ["Mg", 0.2476, 0.6735, 0.7523], ["O", 0.608, 0.3428, 0.8274], ["O", 0.7116, 0.503, 0.7125], ["Si", 0.3033, 0.11, 0.5275], ["O", 0.825, 0.9754, 0.4723], ["O", 0.4563, 0.4767, 0.8461], ["O", 0.2988, 0.5473, 0.5132], ["O", 0.7637, 0.9614, 0.2307], ["O", 0.1549, 0.8478, 0.2125], ["Si", 0.8018, 0.2141, 0.7898], ["O", 0.0949, 0.9613, 0.6678], ["Mg", 0.1861, 0.3542, 0.2942], ["Si", 0.2743, 0.6163, 0.4619], ["O", 0.5674, 0.1737, 0.9042], ["O", 0.8451, 0.9464, 0.6659], ["Si", 0.4879, 0.145, 0.6183], ["Mg", 0.6254, 0.8399, 0.4369], ["Mg", 0.7531, 0.3568, 0.6869], ["Si", 0.9055, 0.6066, 0.6101], ["O", 0.5646, 0.1119, 0.5763], ["Si", 0.0355, 0.3918, 0.3961], ["Mg", 0.0037, 0.2166, 0.5836], ["O", 0.092, 0.4843, 0.7179], ["Mg", 0.3794, 0.6778, 0.6357], ["Mg", 0.4766, 0.6499, 0.2922], ["O", 0.9061, 0.3674, 0.8164], ["Si", 0.6945, 0.0534, 0.349], ["O", 0.3285, 0.5552, 0.7715], ["Mg", 0.8226, 0.8707, 0.2806], ["H", 0.2567, 0.9065, 0.2111], ["H", 0.3491, 0.7013, 0.2266], ["H", 0.8351, 0.0357, 0.2111], ["H", 0.4766, 0.1024, 0.2026], ["H", 0.1384, 0.9615, 0.8436], ["H", 0.9376, 0.5546, 0.9041], ["H", 0.1069, 0.7948, 0.7772], ["H", 0.5002, 0.1785, 0.9257]]}, "definitions": "The barrier for holes is the channel's valence edge less the insulator's, and that for electrons is the insulator's conduction edge less the channel's. By our own rule, the glass's valence edge passes over one filled level for every 20 anions, which in oxides usually puts it 0.2 to 0.7 eV under the highest, and with nitrogen can put it further. Its conduction edge passes over up to as many empty levels that are spread over fewer than ten atoms.", "run_times": ["r²SCAN and HSE06 on the channel in our DFT code, 2 runs (3 to 12 atoms): 8 to 30 s each on 16 vCPUs (AMD EPYC, Intel Xeon).", "melt, quench and vibrations of the glass with PET-MAD, 6 runs (120 atoms): 3,242 to 4,259 s each on 4 vCPUs (AMD EPYC).", "r²SCAN relaxation of the glass in our DFT code, 6 runs (120 atoms): 161 to 710 s each on 16 vCPUs (Intel Xeon).", "levels of the glass in our DFT code, once with HSE06 and twice with dielectric-dependent PBE0, 6 runs (120 atoms): 285 to 844 s each on 16 vCPUs (AMD EPYC, Intel Xeon).", "melt and quench of the film with PET-MAD, 16 runs (147 atoms): 1,619 to 2,814 s each on 4 vCPUs (AMD EPYC).", "relaxation of the sheet on the film with PET-MAD and D3, 16 runs (183 atoms): 581 to 711 s each on 4 vCPUs (AMD EPYC).", "r²SCAN+rVV10 relaxation of the stack in our DFT code, 16 runs (183 atoms): 52 to 337 s each on 16 vCPUs (AMD EPYC, Intel Xeon)."]}